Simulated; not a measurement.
{"formula": "CaMn3(CO3)4", "space_group": "R32", "property": "electric field gradients and quadrupole couplings", "method": {"name": "r²SCAN+U (U = 1.7 eV on Mn)", "program": "dft", "known_error": "In our tests on 74 crystals, none a known magnet or with a U, 83 quadrupole couplings lay typically 10% from the measured ones, but small ones can be far off, and in four salts with nearly degenerate d orbitals Fe's Mössbauer splittings were mostly 1.6 to 3 times too large."}, "notes": ["The gradients are for atoms at rest. Vzz is the tensor's principal value of largest size. A coupling is the size of eQVzz/h, for the isotope's tabulated quadrupole moment Q (Stone, IAEA, INDC(NDS)-0833, 2021). A site's number counts its element's sites in the structure's order.", "The gradients are those of the magnetic state, whose order, uneven filling of the orbitals or slight distortion can give a site a gradient or an asymmetry that the structure's symmetry forbids. Where it makes a site's atoms differ, the largest is given. An NQR line leaves out the hyperfine field of that order, which would split it.", "The remaining notes are on the crystal's structure and ground state.", "In our tests on oxides of divalent Mn or Ni, the gap in r²SCAN with a U was mostly too narrow, by up to 1.8 eV.", "r²SCAN+U can choose the wrong magnetic order, or give one to a crystal that really has none."], "caution": "Some of these results are doubtful; see the notes after them.", "values": {"sites": {"Ca": {"Vzz_1e21_V_per_m2": -1.66, "asymmetry": 0.0, "isotope": "43Ca", "quadrupole_coupling_size_MHz": 1.64, "highest_NQR_line_MHz": 0.351}, "Mn": {"Vzz_1e21_V_per_m2": -1.35, "asymmetry": 0.03, "isotope": "55Mn", "quadrupole_coupling_size_MHz": 10.7, "highest_NQR_line_MHz": 3.22}, "C1": {"Vzz_1e21_V_per_m2": 2.92, "asymmetry": 0.0}, "C2": {"Vzz_1e21_V_per_m2": 2.96, "asymmetry": 0.01}, "O1": {"Vzz_1e21_V_per_m2": 12.0, "asymmetry": 0.95, "isotope": "17O", "quadrupole_coupling_size_MHz": 7.44, "highest_NQR_line_MHz": 1.98}, "O2": {"Vzz_1e21_V_per_m2": -12.5, "asymmetry": 0.96, "isotope": "17O", "quadrupole_coupling_size_MHz": 7.77, "highest_NQR_line_MHz": 2.07}, "O3": {"Vzz_1e21_V_per_m2": 12.4, "asymmetry": 0.91, "isotope": "17O", "quadrupole_coupling_size_MHz": 7.69, "highest_NQR_line_MHz": 2.06}}}, "structure": {"cell": {"a": 9.734, "c": 8.09}, "sites": [["Ca", "3a", 0, 0, 0], ["Mn", "9d", 0.534, 0, 0], ["C", "3b", 0, 0, 0.5], ["C", "9e", 0.4629, 0, 0.5], ["O", "9e", 0.5949, 0, 0.5], ["O", "9e", 0.868, 0, 0.5], ["O", "18f", -0.0008, 0.2003, 0.8244]], "relaxed_in": "r²SCAN+U (U = 1.7 eV on Mn)", "starting_structure": "a calculated one from the Alexandria database"}, "ground_state": {"method": "r²SCAN+U", "program": "dft", "energy_above_hull_meV_per_atom": 15, "magnetic_order": "antiferromagnetic"}, "notes_on_the_results": {"notes": ["Among the atoms of Mn, Vzz lies along 3 different directions.", "By Löwdin's projections, Mn's d orbitals hold 5.19 electrons, and dxy + dx²−y² − (dxz + dyz)/2 − dz² is −0.01, with z along the axis of Vzz. These counts move charge from anions to cations, so they compare only between sites with like neighbours, and to about 0.03 electron. A positive imbalance makes Vzz more positive, but uneven p orbitals, which aren't counted, often outweigh it.", "Where the asymmetry is near 1, Vzz's sign and axis say little."]}, "run_times": {"this_property": ["r²SCAN+U single point with electric field gradients (40 atoms, 88 k-points, spin-polarised): 77 s on 16 vCPUs (AMD EPYC).", "r²SCAN+U single point (40 atoms, 88 k-points, spin-polarised): 75 s on 16 vCPUs (AMD EPYC).", "Together these used 41 vCPU-minutes."]}}